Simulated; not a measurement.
{"formula": "Cs4Sc3PaSe8", "space_group": "R-3m", "property": "altermagnetism and spin splitting", "method": {"name": "r²SCAN+rVV10", "program": "dft", "known_error": "Its classing of a given order agreed with a second analysis for all 137 antiferromagnets in our tests, so it is as sure as the calculated order and structure."}, "notes": ["The values leave out spin–orbit coupling.", "The remaining notes are on the crystal's structure and ground state.", "Few compounds of Pa have been made, so a missing competing phase is likelier than usual.", "A partly filled 5f shell has several states in r²SCAN, and a calculation can end in one that is up to 0.1 eV per atom above the lowest, with another gap and another ranking of the magnetic orders.", "The moments on protactinium are the spins alone, without the orbital moment, which opposes the spin and is usually as large or larger. The real moments on protactinium, and their order, may be quite different, or they may vanish.", "r²SCAN+rVV10 can give a metal moments that are too large, or that the real one lacks, and can choose the wrong order."], "caution": "The crystal's structure or ground state is in some doubt; see the notes after the results.", "structure": {"cell": {"a": 8.14, "c": 24.886}, "sites": [["Cs", "3a", 0, 0, 0], ["Cs", "9e", 0.5, 0, 0], ["Sc", "9d", 0.5, 0, 0.5], ["Pa", "3b", 0, 0, 0.5], ["Se", "6c", 0, 0, 0.2256], ["Se", "18h", 0.1611, 0.8389, 0.1055]], "relaxed_in": "r²SCAN+rVV10", "starting_structure": "a calculated one from the Alexandria database"}, "values": {"is_altermagnet": false, "largest_spin_moment_within_a_sphere_μB": 1.03}, "ground_state": {"method": "r²SCAN+rVV10", "program": "dft", "energy_above_hull_meV_per_atom": 13, "magnetic_order": "antiferromagnetic", "kind_of_order_is_decided_in_this_method": false}, "notes_on_the_results": {"notes": ["In the calculated order, spins are parallel out to 8.14 Å, and opposed in all of the Pa–Pa pairs at 9.53 Å and in all at 12.54 Å. The real crystal's pattern can be another.", "It isn't an altermagnet, since a translation takes one spin's atoms to the other's, which makes the two spins' bands the same at every k-point. None of the orders that were searched is one.", "The remaining notes are on the crystal's structure and ground state.", "The magnetic order is undecided, since the lowest states are too close to rank with confidence.", "The ground state's Fermi level lies about 0.6 eV above a gap of about 1.6 eV, with 4 electrons between them for every 32 atoms. r²SCAN puts the filled 5f levels of protactinium too high and the empty ones too low, which can close a gap."]}}